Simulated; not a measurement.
{"title": "Diffusion of W through TiAl₃, by Al vacancies", "series": ["Guests in TiAl₃, on the Al site", "W in intermetallic compounds, on a host atom's site"], "method": "Plane-wave PAW DFT in our DFT code, in a neutral periodic cell of the ideal crystal, of fixed size, at 0 K, with no zero-point energy or spin–orbit coupling. The learned potential PET-MAD-S 1.6 proposed starting structures, and gives none of the values. r²SCAN relaxed them with quicker settings: a 2×2×2 k-mesh, a smearing of 0.2 eV, coarser grids, larger cores for a host's late metals, and plane waves that fade out around 390 eV. r²SCAN's energies are single points at those structures, on a 6×6×5 mesh (interpolated from a coarser one) with that cutoff at 390 eV and a search for lower electronic and magnetic states, and are extrapolated from a smearing of 0.1 eV to none. PBEsol, RPBE and optB86b-vdW gave single points on the coarse mesh, with spin only where r²SCAN has moments and with those structures stretched to each one's own lattice, and take r²SCAN's correction for the mesh.", "search": "The potential found 24 forms and tried 84 paths between them. r²SCAN then made 17 relaxations, screened the saddles that could matter by single points, and made 3 climbing-image elastic bands, from bent starts. No saddle's vibrations were calculated. The search allows one vacancy, within 5.2 Å of the guest, and at most one host atom on a wrong site, so it leaves out clusters of vacancies. This is diffusion through the perfect lattice, while in a real film grain boundaries are often much faster.", "definitions": "The migration barrier is the highest saddle of the lowest path found on which the guest can travel without end, over the defect's lowest form. The pair has to travel as a whole, so the vacancy must also get round the guest, or leave it and come back. A binding energy is positive where the two attract. The activation energies are the highest saddle over the lone guest on its site, with and without the cost of making the vacancy, and hold at low temperature while few guests are paired. But where a vacancy costs less than the binding energy, most guests on these sites are paired in equilibrium, so the one with equilibrium vacancies counts from the pair, and equals the migration barrier. Clusters aren't allowed for. A guest that prefers another sort of site has to pay that difference too. A removed host atom goes to a reservoir at either of two limits. Each is where the host meets that pure element (hexagonal close-packed Ti; face-centred cubic Al) or, if that comes first, where the other element's vacancies cost nothing. Each method has its own limits, which are named as in r²SCAN. These are outer bounds, which ignore antisites, the host's other compounds and any that the guest would form. A relaxation volume is by how much the defect would swell the crystal at a fixed shape (which the bulk modulus also assumes), and directions are on the conventional cell's three axes.", "known_errors": "Against measurements, the main method's activation energies with equilibrium vacancies, taken at a pure element's chemical potential or midway between the two and not at these records' narrower limits, were 51% off on average (2.25 eV, and at worst 101% too high, for Mo in MoSi₂) for 10 cases in TiC, ZrC, NbC, NiAl, MoSi₂, TiSi₂, CoSi₂ and TiN, and 9 were too high. That misses our mark for the values. The other functionals erred alike. The cell's size and the search's limits explain a part. The rest, which wasn't tested, is probably that real samples are off stoichiometry, and diffuse by clusters of defects or along boundaries. So diffusion in a real film may be many decades faster. The barrier wasn't checked apart from the other terms. In tests, a final mesh 1.6 times as dense moved 9 barriers by 0.01 eV on average (0.4% of their size, and 0.03 eV at most), and 21 vacancies' formation energies by 0.03 eV on average (1.4% of their size, and 0.13 eV at most). Cells of twice the size moved 14 barriers by 0.09 eV on average (3.0% of their size, and 0.39 eV at most), and 12 vacancies' formation energies by 0.07 eV on average (2.3% of their size, and 0.29 eV at most). VASP in our DFT code's place moved 7 barriers by 0.01 eV on average (0.3% of their size, and 0.02 eV at most), and 4 vacancies' formation energies by 0.01 eV on average (0.3% of their size, and 0.02 eV at most). The search can miss a lower path or form. Of 53 routes that a test searched again, twice as hard and with other potentials, 4 ended with a saddle or a resting form over 0.1 eV lower, and 2 with one that much higher, by up to 23% of the barrier. Binding energies are less sure in proportion. The denser mesh moved 7 of them by 0.03 eV on average (9% of their size, and 0.06 eV at most), and the larger cells moved 10 by 0.04 eV (10%, and 0.14 eV at most).", "doubts": ["Some of these results are doubtful; see the notes after them."], "host": {"name": "TiAl₃", "structure": "TiAl₃ type", "space_group": "I4/mmm (139)", "r²SCAN lattice constants, Å": [3.825, 3.825, 8.56], "r²SCAN bulk modulus, GPa": 115, "supercell": "108 sites, at least 11.48 Å from their images", "formation energy, eV per atom": {"r²SCAN": -0.43, "PBEsol": -0.4, "RPBE": -0.39, "optB86b-vdW": -0.4}, "r²SCAN mean Bader charges, e": {"Ti": 0.9, "Al": -0.3}, "r²SCAN chemical potentials, in eV from the pure elements'": {"Ti-rich": {"Ti": 0.0, "Al": -0.58}, "Al-rich": {"Ti": -1.74, "Al": 0.0}}}, "values": {"migration barrier, eV": {"r²SCAN": 1.65, "PBEsol": 1.4, "RPBE": 1.4, "optB86b-vdW": 1.37}, "vacancy's formation energy, eV": {"against pure Al": {"r²SCAN": 2.54, "PBEsol": 2.55, "RPBE": 2.28, "optB86b-vdW": 2.44}, "Ti-rich": {"r²SCAN": 1.97, "PBEsol": 2.02, "RPBE": 1.76, "optB86b-vdW": 1.9}, "Al-rich": {"r²SCAN": 2.54, "PBEsol": 2.55, "RPBE": 2.28, "optB86b-vdW": 2.44}}, "activation energy with equilibrium vacancies, eV": {"Ti-rich": {"r²SCAN": 2.98, "PBEsol": 2.82, "RPBE": 2.59, "optB86b-vdW": 2.68}, "Al-rich": {"r²SCAN": 3.56, "PBEsol": 3.36, "RPBE": 3.11, "optB86b-vdW": 3.21}}, "the path's highest hop that moves the guest": {"in which": "the guest moves 2.19 Å", "its top over the lowest pair, eV": {"r²SCAN": 1.57, "PBEsol": 1.29, "RPBE": 1.37, "optB86b-vdW": 1.31}}, "directions": "That barrier is for travel within the (0 0 1) plane or any equivalent. A vacancy that goes further than 5.2 Å from the guest wasn't tried, and might open more directions at that barrier.", "migration barrier in all three dimensions (an upper bound), eV": {"r²SCAN": 2.31, "PBEsol": 2.05, "RPBE": 2.03, "optB86b-vdW": 2.02}}, "rates": {"about": "Each is log₁₀ of a rate in s⁻¹, as ν exp(−E/kT) with that functional's energy. ν is 4.2 THz, the frequency in a sine-shaped well of the limiting hop's r²SCAN height, length and mass. That leaves out the entropy and the number of equivalent hops, which can add two or more decades, and an error of 0.1 eV is 0.75 decades at 400 °C.", "one pair's passages over the highest saddle": {"100 °C": {"r²SCAN": -9.7, "PBEsol": -6.2, "RPBE": -6.2, "optB86b-vdW": -5.9}, "400 °C": {"r²SCAN": 0.3, "PBEsol": 2.2, "RPBE": 2.2, "optB86b-vdW": 2.4}, "800 °C": {"r²SCAN": 4.9, "PBEsol": 6.1, "RPBE": 6.1, "optB86b-vdW": 6.2}}}, "the lowest form, in r²SCAN": {"form": "The guest is on a site of Ti, 0.1 Å from its centre. Empty or shared site: Al (2.8 Å from the guest). An atom of Ti (2.7 Å from the guest) stands on a site of Al.", "guest's nearest atoms' distances, Å": {"Al": [2.63, 2.63, 2.81, 2.81, 2.83, 2.83, 2.84, 2.84, 2.85, 2.85], "Ti": [2.73]}, "guest's Bader charge, e": -2.81, "guest's Bader volume, Å³": 31.6, "guest's moment, μB": 0.0, "relaxation volume, Å³": -4.1, "atoms around the guest (x y z from it, Å)": "Al 1.92 1.79 0.00; Al -1.89 1.83 0.00; Ti -1.86 -2.00 0.00; Al 0.02 1.82 2.14; Al 0.02 1.82 -2.14; Al -1.88 -0.09 2.11; Al -1.88 -0.09 -2.11; Al 1.92 -0.10 2.08; Al 1.92 -0.10 -2.08; Al 0.07 -1.99 2.03; Al 0.07 -1.99 -2.03"}, "the highest saddle, in r²SCAN": {"on a hop in which": "an atom of Al moves 2.56 Å", "that atom's nearest atoms' distances, Å": {"Ti": [2.62, 2.63], "Al": [2.62, 2.64, 2.9, 2.92, 2.98], "W": [2.87]}, "guest's nearest atoms' distances, Å": {"Al": [2.69, 2.73, 2.78, 2.83, 2.85, 2.87, 2.9, 2.92], "Ti": [2.75, 2.8, 2.87, 2.91]}, "guest's Bader charge, e": -2.26, "guest's Bader volume, Å³": 28.5, "guest's moment, μB": 0.0, "relaxation volume, Å³": -1.8, "atoms around the guest (x y z from it, Å)": "Al -1.99 1.82 -0.02; Al 1.77 -2.07 0.00; Ti 1.76 -0.16 2.11; Al 1.78 -0.14 -2.13; Ti -0.15 1.73 -2.20; Al -1.99 -2.02 0.00; Al -0.11 1.77 2.24; Ti -1.99 -0.13 2.07; Al 0.85 2.75 0.00; Al -2.04 -0.14 -2.05; Ti -0.12 -2.03 -2.08; Al -0.12 -2.06 2.06"}, "path": {"about": "Energies here are r²SCAN's with the quicker settings, over form A, which is the lowest with the final ones. These hops can be repeated without end, and each round advances the guest by 1.91 Å along [0 1 0] on average.", "forms": {"A": {"energy, eV": 0.0, "form": "The guest is on a site of Ti, 0.1 Å from its centre. Empty or shared site: Al (2.8 Å from the guest). An atom of Ti (2.7 Å from the guest) stands on a site of Al."}, "B": {"energy, eV": 1.09, "form": "The guest is on a site of Al, 0.05 Å from its centre. Empty site: Al (3.8 Å from the guest)."}, "C": {"energy, eV": 1.19, "form": "The guest is on a site of Al, 0.26 Å from its centre. Empty site: Al (2.4 Å from the guest)."}}, "hops": [{"from": "B", "to": "C", "in which": "an atom of Al moves 2.56 Å", "top, eV": 1.73}, {"from": "C", "to": "C", "in which": "the guest moves 2.19 Å", "top, eV": 1.63}, {"from": "C", "to": "B", "in which": "an atom of Al moves 2.56 Å", "top, eV": 1.73}]}, "notes_on_the_results": {"doubts": ["With the quicker settings r²SCAN also found a structure 0.41 eV under the lowest pair, in which two or more host atoms are on wrong sites. It isn't counted.", "A host atom's hop limits the path, and atoms can take wrong sites well under its top. Cycles with two host atoms on wrong sites weren't tried, so the barrier is an upper bound.", "The host's atoms are arranged otherwise in the lowest pair than round the lone vacancy. The other methods take r²SCAN's choice for each, which may itself make their binding energies differ."]}, "run_times": ["r²SCAN relaxation of the perfect supercell, in our DFT code (108 atoms): 36 s on 16 vCPUs (AMD EPYC).", "r²SCAN single points at the full cutoff, on the fine mesh with a search for lower electronic states, and on the coarse mesh, in our DFT code, 7 runs (107 to 108 atoms): 503 to 1,762 s each on 16 vCPUs (AMD EPYC).", "single points in PBEsol, RPBE, optB86b-vdW, in our DFT code, 4 runs (107 to 108 atoms): 55 to 2,186 s each on 8 vCPUs (AMD EPYC).", "relaxations of a reference crystal or molecule in each functional, in our DFT code, 8 runs (1 to 4 atoms): 4 to 43 s each on 8 vCPUs (AMD EPYC).", "a search for forms and paths with the learned potential PET-MAD-S 1.6, which only proposes structures (107 atoms): 1,330 s on 8 vCPUs (AMD EPYC).", "a stretch of the search for the lowest path, which is many r²SCAN relaxations and elastic bands, in our DFT code (107 atoms): 1,624 s on 16 vCPUs (AMD EPYC).", "a search for single sites' forms with the learned potential PET-MAD-S 1.6, which only proposes structures, 2 runs (107 to 108 atoms): 149 to 367 s each on 4 vCPUs (AMD EPYC, Intel Xeon).", "r²SCAN relaxations of one site, in our DFT code, 2 runs (107 to 108 atoms): 139 to 312 s each on 8 vCPUs (AMD EPYC)."]}